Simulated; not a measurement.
{"formula": "HgBeTe2", "space_group": "Cm", "property": "second-order optical susceptibility", "method": {"name": "r²SCAN perturbation theory to third order, for the electrons at low frequency with the ions held, on the structure from r²SCAN+rVV10", "program": "The DFT code, with our own scripts for the figures over directions", "known_error": "In our tests on CdTe, ZnGeP₂, GaAs and ZnO, whose gaps in r²SCAN are under 1.5 eV, the largest entries were 1.2, 1.2, 1.35 and 3.2 times those measured with infrared light (ZnO's by Zu et al., arXiv:2304.14532), and a smaller entry was far rougher."}, "notes": ["The response has local fields but no excitons, and keeps r²SCAN's own gap, which is about 1.2 eV on its k-mesh, though a mesh can miss the band edges.", "d is half of χ⁽²⁾, in Voigt's notation with x along a, y along b and z normal to both. Symmetry, and Kleinman's at low frequency, gives the entries that aren't listed, and all change sign in the inverted crystal.", "A powder's d is Kurtz and Perry's root mean square over orientations, which ignores phase matching. The largest d is a size, without its sign.", "The tests that give the known error had no compound of Hg.", "The values leave out spin–orbit coupling.", "The remaining notes are on the crystal's structure and ground state.", "Without spin–orbit coupling, a narrow gap in r²SCAN+rVV10 of a compound of Sb, Te, Hg or Tl can be too wide as well as too narrow.", "With spin–orbit coupling a gap in r²SCAN+rVV10 is usually too narrow, so it needn't be nearer the real one than the gap without."], "values": {"powder_d_pm_per_V": 82.1, "largest_d_with_pump_and_harmonic_polarised_alike_pm_per_V": 130, "light_polarised_for_that_d": "at θ = 30° from z and φ = 180° from x", "d_pm_per_V": {"d11": 90.9, "d32": -77.9, "d13": -66.2, "d33": 59.7, "d12": -49.3, "d31": 42.8}, "refractive_indices_for_light_polarised": {"at θ = 80° from z and φ = 0° from x": 3.013, "along b": 3.068, "along c": 3.181}, "miller_ratio_pm_per_V": 0.132}, "structure": {"cell": {"a": 14.12, "b": 4.239, "c": 7.535, "beta": 98.85}, "sites": [["Hg", "2a", 0, 0, 0], ["Hg", "2a", 0.2409, 0, 0.722], ["Be", "2a", 0.4896, 0, 0.47], ["Be", "2a", 0.7483, 0, 0.2392], ["Te", "2a", 0.2015, 0, 0.0754], ["Te", "2a", 0.4415, 0, 0.7651], ["Te", "2a", 0.6643, 0, 0.5006], ["Te", "2a", 0.9237, 0, 0.3214]], "relaxed_in": "r²SCAN+rVV10", "starting_structure": "a calculated one from the Alexandria database"}, "ground_state": {"method": "r²SCAN+rVV10", "program": "dft", "energy_above_hull_meV_per_atom": 35, "magnetic_order": "none"}, "notes_on_the_results": {"notes": ["Miller's ratio is the powder's d over the cube of the mean linear susceptibility. The run bounds its own numerical error at 0.04 pm/V in an entry of d."]}, "run_times": {"this_property": ["r²SCAN DFPT Raman tensors and χ⁽²⁾ with their ground state (8 atoms, 108 k-points, 600-point k-mesh for the density and further k-points of its own for the field's response): 20 min on 16 vCPUs (Intel Xeon)."]}}